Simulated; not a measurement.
{"molecule": "ZrO", "what": "How zirconium monoxide ionises, takes up an electron and breaks into ions, in the gas", "formula": "OZr", "about": "Each species is calculated as one molecule in vacuum, in its lowest form found. Molecules are chosen to fill series, and some have never been made.", "series": ["The ions of MO, in the gas", "The ions of Zr(O)Hₙ, in the gas", "The ions of ZrOFₙ, in the gas", "The ions of ZrOClₙ, in the gas", "The ions of ZrOBrₙ, in the gas", "The ions of ZrOIₙ, in the gas", "The ions of ZrO(OH)ₙ, in the gas", "Ions by the loss of O from MO, in the gas", "Ions by the loss of O from Zr(O)Hₙ, in the gas", "Ions by the loss of O from ZrOFₙ, in the gas", "Ions by the loss of O from ZrOClₙ, in the gas", "Ions by the loss of O from ZrOBrₙ, in the gas", "Ions by the loss of O from ZrOIₙ, in the gas", "Ions by the loss of O from ZrO(OH)ₙ, in the gas"], "method": {"program": "PySCF 2.15.1, with density fitting. Our own code converges most of its orbitals, by direct minimisation, moves the atoms, and does some of its sums in a faster order.", "structures": "Relaxed in ωB97X-D3(BJ) and def2-TZVP (def2-SVP on C and H past 12 atoms), with core potentials beyond Kr, and with diffuse s and p functions for an anion. Differences of its forces gave the harmonic vibrations. Hirshfeld's charges and spins rest on spherical, spin-restricted Hartree–Fock atoms in their ground configurations, with fractional fillings.", "search": "A neutral's shapes, conformers and spins were searched with the learned potential OrbMol-v2, and then with DFT. Each ion was relaxed in its likely spins, first in def2-SVP, from the neutral's structure, from forms that the potential proposed and, with up to 8 atoms, from stretched and bent ones. It's the lowest form that any start reached, even if its bonds changed. Other isomers weren't searched for, and may lie lower.", "energies": "Differences of single points on those structures, with all electrons and scalar relativity (X2C), in x2c-TZVPPall with diffuse s, p and d functions (on H, x2c-TZVPall with a diffuse s). Each electronic state is the lowest found in ωB97X-D3(BJ), and the other methods start from it. Open shells are unrestricted, and so is a singlet where that was found to lower it. The main method is ωB97M-V, whose VV10 term is added after convergence, and B2GP-PLYP is a double hybrid. Each species has the spin that is lowest in ωB97M-V, unless all three other functionals put another lower. PBE0, and r²SCAN more so, tend to spread a hole or an extra electron too widely, which makes such ions too stable. An anion counts only if it holds its electron, in ωB97M-V and at its own structure, since the energy of one that doesn't depends on the basis.", "CCSD(T)": "On BHandHLYP's determinant of the same state, in x2c-QZVPPall with diffuse s to f functions (on H, x2c-TZVPPall with diffuse s and p). The empty orbitals are cut to the natural ones with fillings over about 10⁻⁴, and MP2 adds the rest. The valence is correlated, with the outer core of groups 1 to 12 and the filled d shell of groups 13 and 14. It isn't extrapolated to a complete basis.", "shared_terms": "Every method's value includes the same spin–orbit shift, from two-component X2C with Boettger's screening, in a split-valence basis, with 30% exact and 70% non-collinear Slater exchange, whose spin part is scaled where a transition metal's spin would otherwise change. In tests that scaling itself lowered a state by up to 0.14 eV (2% of an ionisation energy), and which states had it isn't recorded. The shift can also miss much of a degenerate level's lowering, which matters most in small radicals of heavy metals. Adiabatic values and thresholds are for 0 K, with the same unscaled zero-point energies. Vertical ones have none. An affinity is positive where the anion lies below the neutral."}, "checks_against_measurements": ["On 24 measured vertical ionisation energies of transition metals' compounds (d⁰ and d¹⁰ halides and oxides, metallocenes and two carbonyls), ωB97M-V is off by a mean of 0.22 eV (2.3%), which passes the limit of 5% that was set beforehand, as do its trends. It had no case like this one, so this counts as unchecked.", "On 23 measured adiabatic ionisation energies of transition metals' compounds (small oxides, carbonyls, Cp compounds and three monofluorides), ωB97M-V is off by a mean of 0.22 eV (2.9%), which passes the limit of 5% that was set beforehand, as do its trends. Its mean signed error is -1.8%, and its largest is 0.68 eV. Its differences between related molecules are 16% off, and 37 of the 38 that are clearly not zero have the right sign. The other methods' mean errors are PBE0-D3(BJ) 2.4% on 23, r²SCAN-D4 2.7% on 23, B2GP-PLYP-D3(BJ) 7.1% on 23, CCSD(T) 1.7% on 14.", "On 36 measured adiabatic electron affinities of transition metals' compounds (mostly oxides and carbonyls, with only two halides), ωB97M-V is off by a mean of 0.20 eV (9.8%), which passes the limit of 12% that was set beforehand, as do its trends. Its mean signed error is -5.6%, and its largest is 0.82 eV. Its differences between related molecules are 32% off, and 71 of the 72 that are clearly not zero have the right sign. The other methods' mean errors are PBE0-D3(BJ) 9.5% on 36, r²SCAN-D4 10.7% on 36, B2GP-PLYP-D3(BJ) 18.5% on 36, CCSD(T) 4.9% on 30.", "On 14 measured vertical detachment energies (two thirds of them of metal halides' closed-shell anions), ωB97M-V is off by a mean of 0.13 eV (2.7%), but that is too few to judge. It gave no value for 1 more. Its mean signed error is -2.0%, and its largest is 0.22 eV. Its differences between related molecules are 17% off, and 5 of the 5 that are clearly not zero have the right sign. The other methods' mean errors are PBE0-D3(BJ) 11.1% on 14, r²SCAN-D4 15.0% on 14, B2GP-PLYP-D3(BJ) 5.4% on 14, CCSD(T) 1.2% on 14.", "On 16 measured thresholds of dissociative ionisation (of halomethanes, three hydrides and three carbonyls), ωB97M-V is off by a mean of 0.25 eV (2.1%), which passes the limit of 3% that was set beforehand, as do its trends. It had no case like this one, so this counts as unchecked.", "Vertical affinities and the other thresholds have no check of their own."], "check_of_the_search": "120 of these molecules, of up to 25 atoms, were drawn at random and calculated again from other starts, with twice the search. Of 63 main-group ones, 59 kept their ionisation energies and adiabatic affinity within 0.05 eV (about 0.5% of an ionisation energy), and in 1 a value changed by over 0.2 eV or only one search found the ion. Of 57 with a transition metal, 54 kept their ionisation energies and adiabatic affinity within 0.05 eV (about 0.5% of an ionisation energy), and in none a value changed by over 0.2 eV or only one search found the ion.", "check_in_a_second_code": "Psi4 1.11 repeated ωB97M-V's single points for 56 small molecules drawn at random, from its own first guess and with no search for the electronic state. Of 99 adiabatic ionisation energies and affinities, 88 agree within 0.02 eV (about 0.2% of an ionisation energy, or 1% of an affinity), and 9 differ by over 0.1 eV. In 8 of those Psi4's total energies are the higher, as they would be if it stopped in a higher state. The median difference is 0.3 meV. ", "doubts": ["One determinant may give only part of the spin–orbit lowering of the free Zr, so thresholds that produce it may be too high.", "One determinant may give only part of the spin–orbit lowering of the free Zr⁺, so thresholds that produce it may be too high.", "One determinant may give only part of the spin–orbit lowering of the free Zr⁻, so thresholds that produce it may be too high.", "Some of these results are doubtful; see the notes after them."], "ionisation": {"vertical_ionisation_energy": {"eV": {"ωB97M-V": 6.7, "PBE0-D3(BJ)": 6.73, "r²SCAN-D4": 6.78, "B2GP-PLYP-D3(BJ)": 6.75, "CCSD(T)": 6.88}, "agreement": "They agree on its sign, and span 0.18 eV (3% of ωB97M-V's).", "of_which_eV": {"spin–orbit": 0.0}}, "adiabatic_ionisation_energy": {"eV": {"ωB97M-V": 6.68, "PBE0-D3(BJ)": 6.71, "r²SCAN-D4": 6.77, "B2GP-PLYP-D3(BJ)": 6.76, "CCSD(T)": 6.89}, "agreement": "They agree on its sign, and span 0.21 eV (3% of ωB97M-V's).", "of_which_eV": {"zero-point": 0.0, "spin–orbit": 0.0}}, "the_ion's_relaxation_from_the_neutral's_structure_in_ωB97M-V_eV": -0.03, "the_orbital_that_is_emptied_in_ωB97M-V": {"percent_on": {"Zr 5s": 73, "Zr 4d": 21, "beyond the free atoms' filled and partly filled shells": 5}, "rms_radius_Å": 1.9, "note": "One of the two states is a broken-symmetry singlet, which can make this orbital too local.", "without_that_electron_it_is_a": "doublet"}}, "attachment": {"vertical_electron_affinity": {"eV": {"ωB97M-V": 1.08, "PBE0-D3(BJ)": 1.1, "r²SCAN-D4": 1.02, "B2GP-PLYP-D3(BJ)": 1.0, "CCSD(T)": 1.12}, "agreement": "They agree on its sign, and span 0.12 eV (11% of ωB97M-V's).", "of_which_eV": {"spin–orbit": 0.0}}, "adiabatic_electron_affinity": {"eV": {"ωB97M-V": 1.12, "PBE0-D3(BJ)": 1.13, "r²SCAN-D4": 1.08, "B2GP-PLYP-D3(BJ)": 1.08, "CCSD(T)": 1.2}, "agreement": "They agree on its sign, and span 0.12 eV (11% of ωB97M-V's).", "of_which_eV": {"zero-point": 0.01, "spin–orbit": 0.0}}, "anion's_vertical_detachment_energy": {"eV": {"ωB97M-V": 1.18, "PBE0-D3(BJ)": 1.19, "r²SCAN-D4": 1.09, "B2GP-PLYP-D3(BJ)": 1.09, "CCSD(T)": 1.22}, "agreement": "They agree on its sign, and span 0.13 eV (11% of ωB97M-V's).", "of_which_eV": {"spin–orbit": 0.0}}, "the_ion's_relaxation_from_the_neutral's_structure_in_ωB97M-V_eV": -0.04, "the_extra_electron's_orbital_in_the_relaxed_anion_in_ωB97M-V": {"percent_on": {"Zr 4d": 98}, "rms_radius_Å": 1.4, "note": "One of the two states is a broken-symmetry singlet, which can make this orbital too local.", "without_that_electron_it_is_a": "singlet"}}, "breaking": {"a_threshold_is": "The least energy that an electron has to bring, for two parts at rest in their lowest forms. An ion can appear later than that, since no barrier or rate of breaking is calculated, and attachment happens only at the molecule's resonances, which aren't calculated either. A negative threshold means that the step gives out energy. To break a bond into neutrals or an ion pair, an electron usually has to excite the molecule first, which can take several eV more than the energy given. Only the breaks that are listed were calculated, and another, such as one within a ligand or the loss of H2 or HX, may need less.", "breaks": [{"parts": [{"species": "Zr", "name": "zirconium atom", "spins": {"Zr": "triplet", "Zr⁺": "quartet", "Zr⁻": "quartet"}, "in_ωB97M-V_eV": {"adiabatic ionisation energy": 6.56, "adiabatic electron affinity": 0.29}}, {"species": "O", "name": "oxygen atom", "spins": {"O": "triplet", "O⁺": "quartet", "O⁻": "doublet"}, "in_ωB97M-V_eV": {"adiabatic ionisation energy": 13.79, "adiabatic electron affinity": 1.47}}], "thresholds": [{"bond dissociation energy at 0 K": "ZrO → Zr + O", "eV": {"ωB97M-V": 7.6, "PBE0-D3(BJ)": 7.75, "r²SCAN-D4": 7.95, "B2GP-PLYP-D3(BJ)": 7.84, "CCSD(T)": 7.83}, "agreement": "They agree on its sign, and span 0.35 eV (5% of ωB97M-V's).", "of_which_eV": {"zero-point": -0.06, "spin–orbit": -0.04}}, {"dissociative ionisation": "e⁻ + ZrO → Zr⁺ + O + 2 e⁻", "eV": {"ωB97M-V": 14.16, "PBE0-D3(BJ)": 14.08, "r²SCAN-D4": 14.31, "B2GP-PLYP-D3(BJ)": 14.36, "CCSD(T)": 14.46}, "agreement": "They agree on its sign, and span 0.38 eV (3% of ωB97M-V's).", "of_which_eV": {"zero-point": -0.06, "spin–orbit": 0.0}, "dissociation_energy_of_ZrO⁺_into_these_in_ωB97M-V_eV": 7.48}, {"dissociative ionisation": "e⁻ + ZrO → Zr + O⁺ + 2 e⁻", "eV": {"ωB97M-V": 21.39, "PBE0-D3(BJ)": 21.58, "r²SCAN-D4": 21.64, "B2GP-PLYP-D3(BJ)": 21.49, "CCSD(T)": 21.34}, "agreement": "They agree on its sign, and span 0.30 eV (1% of ωB97M-V's).", "of_which_eV": {"zero-point": -0.06, "spin–orbit": -0.04}, "dissociation_energy_of_ZrO⁺_into_these_in_ωB97M-V_eV": 14.71}, {"dissociative attachment": "e⁻ + ZrO → Zr⁻ + O", "eV": {"ωB97M-V": 7.31, "PBE0-D3(BJ)": 7.15, "r²SCAN-D4": 7.28, "B2GP-PLYP-D3(BJ)": 7.65, "CCSD(T)": 7.52}, "agreement": "They agree on its sign, and span 0.50 eV (7% of ωB97M-V's).", "of_which_eV": {"zero-point": -0.06, "spin–orbit": 0.0}, "dissociation_energy_of_ZrO⁻_into_these_in_ωB97M-V_eV": 8.43}, {"dissociative attachment": "e⁻ + ZrO → Zr + O⁻", "eV": {"ωB97M-V": 6.13, "PBE0-D3(BJ)": 6.39, "r²SCAN-D4": 6.46, "B2GP-PLYP-D3(BJ)": 6.47, "CCSD(T)": 6.44}, "agreement": "They agree on its sign, and span 0.34 eV (6% of ωB97M-V's).", "of_which_eV": {"zero-point": -0.06, "spin–orbit": -0.04}, "dissociation_energy_of_ZrO⁻_into_these_in_ωB97M-V_eV": 7.25}, {"ion pair": "e⁻ + ZrO → Zr⁺ + O⁻ + e⁻", "eV": {"ωB97M-V": 12.69, "PBE0-D3(BJ)": 12.71, "r²SCAN-D4": 12.82, "B2GP-PLYP-D3(BJ)": 12.99, "CCSD(T)": 13.07}, "agreement": "They agree on its sign, and span 0.38 eV (3% of ωB97M-V's).", "of_which_eV": {"zero-point": -0.06, "spin–orbit": 0.0}}]}], "notes": ["In ωB97M-V the lowest dissociative ionisation here is e⁻ + ZrO → Zr⁺ + O + 2 e⁻, at 14.16 eV. It's the lowest in the other methods too.", "In ωB97M-V the lowest dissociative attachment here is e⁻ + ZrO → Zr + O⁻, at 6.13 eV. It's the lowest in the other methods too."]}, "structures": [{"species": "ZrO", "spin": "singlet", "⟨S²⟩_in_ωB97M-V": 0.49, "spins_relaxed": ["singlet", "triplet"], "electronic_energies_of_other_low_spins_over_this_one_eV": {"triplet": {"ωB97M-V": 0.13, "PBE0-D3(BJ)": -0.06, "r²SCAN-D4": -0.09, "B2GP-PLYP-D3(BJ)": 0.09}}, "starts_relaxed": {"by the learned potential": 18, "by DFT": 6}, "in_ωB97X-D3(BJ)": {"parts": [{"part": "Zr", "count": 1, "Hirshfeld_charge_e": 0.45, "Hirshfeld_spin": 0.0}, {"part": "O", "count": 1, "distances_Å": {"Zr–O": 1.71}, "Hirshfeld_charge_e": -0.45, "Hirshfeld_spin": 0.0}], "zero_point_energy_eV": 0.063, "harmonic_wavenumbers_cm⁻¹": "1022", "atoms_Å": "Zr 0.000 0.000 0.000; O 0.341 0.684 1.529"}}, {"species": "ZrO⁺", "spin": "doublet", "⟨S²⟩_in_ωB97M-V": 0.75, "starts_relaxed": {"by DFT": 4}, "in_ωB97X-D3(BJ)": {"parts": [{"part": "Zr", "count": 1, "Hirshfeld_charge_e": 1.36, "Hirshfeld_spin": 1.03}, {"part": "O", "count": 1, "distances_Å": {"Zr–O": 1.682}, "Hirshfeld_charge_e": -0.36, "Hirshfeld_spin": -0.03}], "zero_point_energy_eV": 0.066, "harmonic_wavenumbers_cm⁻¹": "1066", "atoms_Å": "Zr 0.000 0.000 0.000; O 0.278 0.638 1.531"}}, {"species": "ZrO⁻", "spin": "doublet", "⟨S²⟩_in_ωB97M-V": 0.76, "spins_relaxed": ["doublet", "quartet"], "starts_relaxed": {"by DFT": 5}, "in_ωB97X-D3(BJ)": {"parts": [{"part": "Zr", "count": 1, "Hirshfeld_charge_e": -0.43, "Hirshfeld_spin": 1.01}, {"part": "O", "count": 1, "distances_Å": {"Zr–O": 1.758}, "Hirshfeld_charge_e": -0.57, "Hirshfeld_spin": -0.01}], "zero_point_energy_eV": 0.057, "harmonic_wavenumbers_cm⁻¹": "922", "atoms_Å": "Zr 0.000 0.000 0.000; O 0.391 0.664 1.580"}}], "notes_on_the_results": {"doubts": ["ωB97M-V is 0.38 eV from CCSD(T) for e⁻ + ZrO → Zr⁺ + O⁻ + e⁻, so the main value is unsure.", "CCSD(T) is unsure, since its triples move it by 0.78 eV for e⁻ + ZrO → Zr⁺ + O + 2 e⁻ (and over 0.6 eV for 3 more thresholds).", "The methods disagree on the spin of ZrO: the triplet is lower in PBE0-D3(BJ) and r²SCAN-D4, by up to 0.09 eV. The relaxed ZrO is taken as the singlet in every method.", "In ωB97M-V, ZrO is a mixture of spins (⟨S²⟩ is 0.49, against 0.00 for a pure singlet), and no energy is corrected for that.", "The lowest state of ZrO⁺ at the neutral's structure differs from the neutral's by more than one electron's orbital, so a spectrum's first strong band may be another's.", "In ωB97M-V, ZrO at the anion's structure is a mixture of spins (⟨S²⟩ is 0.53, against 0.00 for a pure singlet), and no energy is corrected for that."]}, "run_times": ["search over shapes, conformers and spins, with the learned potential OrbMol-v2 (2 atoms): 12 s on 4 vCPUs (AMD EPYC).", "ωB97X-D3(BJ) relaxations of a neutral species, with its vibrations, and its single points in four functionals and with spin–orbit coupling, and its ions at that structure, its Hartree–Fock orbitals and its dipole in small fields, in PySCF, 3 runs (1 to 2 atoms): 36 to 149 s each on 4 vCPUs (AMD EPYC).", "CCSD(T) in a quadruple-zeta basis, in PySCF, 9 runs (1 to 2 atoms): 5 to 129 s each on 4 vCPUs (AMD EPYC).", "ωB97X-D3(BJ) relaxations of a cation, with its vibrations, and its single points in four functionals and with spin–orbit coupling, in PySCF, 3 runs (1 to 2 atoms): 7 to 75 s each on 4 vCPUs (AMD EPYC).", "ωB97X-D3(BJ) relaxations of an anion, with its vibrations, and its single points in four functionals and with spin–orbit coupling, in PySCF, 3 runs (1 to 2 atoms): 10 to 145 s each on 4 vCPUs (AMD EPYC).", "a repeat of two charges' ωB97M-V single points, for the orbital between them, in PySCF, 3 runs (2 atoms): 32 to 34 s each on 4 vCPUs (AMD EPYC)."]}